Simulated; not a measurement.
{"formula": "AlN", "space_group": "Fm-3m", "property": "point defect", "of": {"defect": "Si on N's site"}, "method": {"name": "r²SCAN supercell at one k-point, searched from several starting structures in PBEsol, corrected for its size, and set against HSE06's band edges", "program": "VASP 6.6.1, with our DFT code for the band edges and the permittivity, and pydefect 0.10.1 for the correction", "known_error": "Twenty-four acceptors' levels were 0.26 eV from measured ones on average, and mostly too deep; formation energies were 0.5 eV off for Schottky and Frenkel pairs, nearly all in halides, and a like calculation of neutral oxygen vacancies was 0.8 eV off."}, "notes": ["Aligned by the mean electrostatic potential, HSE06's valence-band top lies 0.67 eV below r²SCAN's, and its conduction-band bottom 0.14 eV below r²SCAN's, whose gap is 5.53 eV with the supercell's settings. Unless it is said below, a deep level stays put while those edges move, so its depth changes by that edge's shift.", "N₂ is taken as no richer than at 1000 K and 1 bar, and all else is at 0 K.", "No charge more positive than +3 was calculated, though it may reach one, so a level may be missing, and the formation energy too high. Each charge's spin was chosen at a k-point that splits degenerate levels, and in PBEsol unless another came close there, so a higher one may be the true one. Only the nearest neighbours are listed, so longer bonds may be left out. HSE06 often makes so wide a gap too narrow, by a few tenths of an eV or, in the widest, by over 2 eV, so levels may lie further from one edge or both than is given, and one just inside the true gap may be missed. The edges' error also passes into the formation energies of charged states, and of those with a shallow or localised carrier.", "The remaining notes are on the crystal's structure and ground state.", "A real form can lie above another if it is made at high pressure or temperature. DFT can also misrank two forms, as r²SCAN puts rutile above anatase, and hcp Co above bcc.", "The gap in r²SCAN is typically 20 to 30% too narrow, by our tests."], "caution": "The crystal's structure or ground state is in some doubt; see the notes after the results.", "values": {"host_band_gap_eV": 6.06, "stable_charges": [3, 2, 1, 0, -1], "further_charges_may_be_stable": true, "transition_levels": [{"charges": "+3/+2", "above_valence_band_eV": 1.35, "below_conduction_band_eV": 4.71}, {"charges": "+2/+1", "above_valence_band_eV": 1.65, "below_conduction_band_eV": 4.4}, {"charges": "+1/0", "above_valence_band_eV": 2.07, "below_conduction_band_eV": 3.99}, {"charges": "0/-1", "above_valence_band_eV": 2.46, "below_conduction_band_eV": 3.59}], "formation_energy_with_fermi_level_at_valence_band_top_eV": {"+3": 4.4, "+2": 5.74, "+1": 7.4, "0": 9.46, "-1": 11.93}, "formation_energy_with_fermi_level_in_mid_gap_eV": 8.9, "growth_for_these_energies": {"favours_the_defect": "most", "chemical_potentials_from_elements_at_0_K_eV": {"Si": 0.0, "N": -2.92}, "in_equilibrium_with": ["elemental Al", "elemental Si"]}, "unpaired_electrons": {"+3": 0, "+2": 3, "+1": 2, "0": 1, "-1": 0}, "capture_of_a_carrier": {"charge_before": 0, "captures": "electron", "zero_phonon_line_eV": 3.6, "relaxation_energy_eV": 0.8, "mean_phonon_energy_meV": 85, "huang_rhys_factor": 9.4, "classical_barrier_to_nonradiative_capture_eV": 2.45, "emission_peak_if_radiative_eV": 2.8, "emission_width_at_300_K_eV": 0.64}}, "measured": ["Measured on AlN (P63mc): defect level below the conduction band 250 meV (for Si, donor).", "Measured on AlN (P63mc): defect level below the conduction band 62 meV (for Si, donor ionization energy, Si on cation site).", "Measured on AlN (P63mc): defect level below the conduction band 200 meV (for Si, donor, activation energy, approximate).", "Measured on AlN (P63mc): defect level below the conduction band 0.32 eV (for Si, donor, activation energy, Hall effect).", "Measured on AlN (P63mc): defect level below the conduction band 200 meV, or 0.2 eV (for Si, donor, activation energy, approximate).", "Measured on AlN (P63mc): defect level below the conduction band 250 meV (for Si, donor ionization energy)."], "structure": {"cell": {"a": 4.038}, "sites": [["Al", "4a", 0, 0, 0], ["N", "4b", 0.5, 0.5, 0.5]], "relaxed_in": "r²SCAN", "starting_structure": "a calculated one from the Materials Project"}, "ground_state": {"method": "r²SCAN", "program": "our DFT code", "energy_above_hull_meV_per_atom": 169, "magnetic_order": "none"}, "notes_on_the_results": {"notes": ["Charges from +3 to −1 were calculated, in a supercell of 78 atoms whose images lie 9.5 Å apart. There, at one mean-value k-point, away from Γ, VASP relaxed 16 defect structures with PBEsol, and then, with r²SCAN, the best at each charge that the defect held. A relaxation stops, often at its first step in the second functional, once it is predicted to gain under 4 meV more in the first or 8 meV in the second, and that gain is counted. One that runs out of steps may have up to 50 meV left. The size correction (after Kumagai and Oba) uses a static permittivity of 17.9.", "At a charge of −1, it has 6 Al at 2.18 Å, where N had 6 Al at 2.02 Å. At a charge of 0, with one unpaired electron and 37% of the atoms' spin on one Si, it has 6 Al at 2.21 Å, where N had 6 Al at 2.02 Å. At a charge of +1, with two unpaired electrons and 38% of the atoms' spin on one Si, it has 6 Al at 2.23 Å, where N had 6 Al at 2.02 Å. At a charge of +2, with three unpaired electrons and 38% of the atoms' spin on one Si, it has 6 Al at 2.26 Å, where N had 6 Al at 2.02 Å. At a charge of +3, it has 2 N at 1.98 Å and 3 Al at 2.08 to 2.19 Å, where N had 6 Al at 2.02 Å (of which 3 Al are now 2.56 to 2.72 Å away), and lies 0.8 Å off the site.", "At a charge of 0 the defect can capture an electron from the conduction-band bottom, which frees 3.60 eV. The atoms then move, by 1.0 amu^½ Å in mass-weighted distance, and give 0.80 eV to phonons, so the emission peaks at 2.80 eV. Of that relaxation, 0.34 eV is the correction for the cell's size, mostly for the ions' polarisation beyond it. The motion and its forces are only those within the cell. By the forces that set off that motion, the phonons' mean energy is 85 meV, and so the Huang–Rhys factor is 9.4. That makes the band 0.61 eV wide at half its height in the cold, and 0.64 eV at 300 K. The two states' parabolas cross 2.5 eV up, which is the classical barrier to capture without light. Any error in HSE06's gap passes into these energies. Stiff modes rule the phonons' mean energy, so the Huang–Rhys factor is a lower bound. In our tests in GaN, this method's emission peaks were 0.15 to 0.9 eV too low.", "The remaining notes are on the crystal's structure and ground state.", "The crystal lies 169 meV per atom above another structure of this formula, a measured one (COD 9008860) in space group P6_3mc."]}, "run_times": {"this_property": ["Our DFT code, r²SCAN single point (2 atoms, 8×8×8 k-mesh): 4 s on 4 vCPUs (Intel Xeon).", "Our DFT code, HSE06 single point with band energies (2 atoms, 7×7×7 k-mesh, bands at 1 k-point): 4 s on 16 vCPUs (AMD EPYC).", "Our DFT code, r²SCAN single point with band energies (2 atoms, 10×10×10 k-mesh, bands at 4 k-points): 2 s on 4 vCPUs (AMD EPYC).", "Our DFT code, r²SCAN DFPT Γ-point phonons, permittivity and Born charges with their ground state (2 atoms, 8×8×8 k-mesh, further k-points of its own for the field's response): 5 s on 4 vCPUs (AMD EPYC).", "pydefect, finite-size charge corrections, 25 runs: 2 to 4 s each on 4 vCPUs, summing to 65 s.", "Its runs, timed or not, include those on the perfect crystal, and any on an element, but not those behind its hull of competing phases."]}}